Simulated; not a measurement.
{"material": "amorphous Si₆₇Ti₂₀Li₁₃ oxide", "nominal_atomic_percent": {"Li": 4.63, "O": 64.35, "Si": 23.89, "Ti": 7.13}, "how_its_cells_were_made": "The learned potential PET-MAD-S 1.6 cooled 6 melts of about 99 atoms (starting temperature 4100 to 4500 K) at 110 to 120 K/ps, with its pressure corrected to DFT's, to 45% of their starting temperature, and then to 300 K in a few ps. VASP, in r²SCAN+rVV10 without spin, then relaxed each glass's atoms and volume at 0 K. Springs kept the hot anions from pairing. So fast a quench leaves more disorder than a real glass has, and the composition may really crystallise or unmix.", "cell": "Number 4 of 6. One cell's values scatter about the glass's.", "atoms_in_the_cell": {"Li": 4, "O": 62, "Si": 23, "Ti": 7}, "structure": {"method": "A learned potential's quench, last relaxed in r²SCAN+rVV10 by our DFT code.", "cubic_cell_side_angstrom": 11.035, "positions_angstrom": {"Li": [[4.12, 4.54, 5.9], [8.15, 7.74, 8.47], [3.13, 2.19, 4.23], [9.46, 4.5, 1.62]], "O": [[6.13, 4.64, 9.09], [6.99, 2.89, 4.63], [9.58, 5.47, 4.92], [6.13, 8.63, 5.62], [1.95, 7.06, 7.94], [0.48, 1.26, 7.02], [7.54, 0.37, 9.15], [10.5, 0.03, 9.11], [5.21, 5.06, 2.66], [8.26, 10.86, 6.72], [9.15, 1.99, 7.99], [10.75, 10.03, 5.61], [8.24, 4.35, 6.93], [1.3, 9.92, 7.6], [9.93, 2.97, 5.47], [2.59, 8.67, 1.05], [4.99, 0.54, 9.81], [7.68, 0.94, 2.97], [1.07, 3.54, 0.78], [6.53, 6.38, 4.46], [2.49, 8.42, 4.31], [2.3, 6.06, 2.64], [4.03, 6.18, 9.31], [1.37, 4.74, 9.52], [9.41, 10.13, 1.97], [9.05, 3.14, 2.97], [6.56, 3.02, 1.94], [3.83, 6.18, 4.71], [8.53, 7.74, 5.78], [5.81, 9.73, 7.97], [5.97, 6.5, 0.04], [7.34, 8.07, 1.8], [4.49, 4.32, 0.09], [4.84, 7.7, 2.83], [9.9, 8.85, 7.93], [5.87, 4.33, 6.66], [1.0, 6.36, 4.81], [3.35, 8.71, 9.56], [4.24, 7.81, 7.24], [3.7, 10.41, 3.25], [10.19, 0.96, 3.78], [10.83, 4.84, 7.15], [5.0, 10.1, 0.76], [8.22, 5.82, 8.88], [0.76, 3.04, 3.61], [10.53, 6.67, 9.48], [4.05, 10.04, 5.9], [3.16, 3.45, 2.72], [2.66, 10.93, 10.85], [8.51, 9.82, 4.19], [0.81, 9.08, 10.05], [4.45, 2.66, 5.42], [10.1, 7.56, 3.36], [8.61, 6.53, 0.3], [10.86, 5.23, 2.62], [0.27, 2.43, 9.47], [6.61, 1.83, 7.01], [9.94, 4.4, 10.62], [7.21, 8.64, 10.21], [6.71, 6.63, 7.19], [1.96, 0.01, 5.12], [4.27, 1.7, 1.1]], "Si": [[2.41, 6.79, 4.08], [5.12, 6.29, 3.62], [10.66, 6.14, 3.93], [3.04, 9.93, 4.65], [5.05, 9.09, 6.71], [8.98, 0.06, 3.23], [7.23, 7.46, 0.29], [0.43, 3.74, 10.37], [7.84, 1.06, 7.69], [2.3, 9.36, 10.63], [5.18, 5.39, 10.15], [10.29, 2.59, 3.95], [3.4, 7.44, 8.55], [0.09, 9.64, 8.7], [7.48, 2.55, 3.14], [0.89, 10.88, 6.34], [9.29, 5.8, 10.04], [6.99, 7.27, 5.73], [5.95, 2.87, 5.91], [9.63, 4.41, 6.15], [4.17, 0.45, 0.15], [10.62, 1.47, 8.39], [7.0, 5.07, 7.74]], "Ti": [[9.19, 9.42, 6.2], [0.66, 5.89, 8.35], [4.08, 9.11, 2.01], [1.57, 4.27, 2.4], [6.25, 10.27, 9.62], [4.75, 3.49, 1.68], [8.8, 8.61, 2.76]]}}, "density": {"method": "The volume that VASP's r²SCAN+rVV10 gave after the learned potential's quench.", "known_error": "It was 4% from the measured density (root mean square) in 45 oxide glasses and dense films.", "g_per_cm3": 2.47}, "thermal_conductivity": {"method": "Calculated by the harmonic theory of Allen and Feldman, in r²SCAN+rVV10 without spin, by our plane-wave PAW DFT code. That relaxed the cell's atoms again at its volume, to 0.003 eV/Å, and found its force constants by perturbation theory, at 500 eV and Γ. They were interpolated to 4×4×4 wavevectors, with the long-ranged forces of the Born charges. A mode's diffusivity sums its couplings to the others by the heat flux, and we gave that sum's delta function a Gaussian's standard deviation of 1.5 meV, which is four spacings of the lower half of the modes. The modes have Bose–Einstein statistics, and the structure is frozen at every temperature. Anharmonicity, the long free paths of sound waves, any electrons' heat and a film's interfaces are left out.", "known_error": "It usually reads low, and it failed its check on films. For about 55 bulk oxide glasses at room temperature, it gave a median 0.8 of the measured value, and 0.65 to 1.1 for eight in ten. About a quarter of those were measured as diffusivities, which we multiplied by our own heat capacities. For 19 oxide and nitride films the median was 0.8 too, but that range was 0.5 to 1.6, and it predicted the changes between one laboratory's films no better than assuming none. In–Zn and In–Ga–Zn oxides read 0.45 to 0.75, and no oxide of Hf or Zr could be checked. Other temperatures are nearly unchecked, and the cold values can be much lower still, as Si₃N₄'s was at 100 K.", "cautions": ["Some of these results are doubtful; see the notes after them."], "at_300_k_w_per_m_k": 0.828, "along_x_y_and_z_at_300_k_w_per_m_k": [0.805, 0.871, 0.807], "by_temperature_w_per_m_k": {"100 K": 0.429, "150 K": 0.582, "200 K": 0.689, "250 K": 0.767, "300 K": 0.828, "400 K": 0.913, "500 K": 0.967, "600 K": 1.0}, "notes_on_the_results": {"cautions": ["In this cell, some interpolated modes away from Γ are imaginary, and are left out."]}}, "dielectric_response": {"method": "Perturbation theory in r²SCAN+rVV10 by our DFT code, on a shifted 2×2×2 mesh, with the ions' part from the harmonic modes at Γ. One soft mode can dominate that part in a cell.", "known_error": "These weren't themselves checked against measurements. In 356 oxide cells both constants were a median 2% above those of a method in VASP, whose static constant erred by about 25% against measured oxides. That one was 1.6 to 1.8 times too high for five of nine films with much La or Zr, and only 0.4 to 0.6 of the four highest measured constants, those of Nb₂O₅, SrTa₂O₆, LaLuO₃ and a bismuth borate.", "electronic_dielectric_constant": 2.61, "static_dielectric_constant": 6.05, "mean_born_charges_e": {"Li": 1.09, "O": -1.78, "Si": 3.41, "Ti": 3.94}}, "run_times": ["r²SCAN+rVV10 relaxation, perturbation theory with a field and Allen–Feldman sums in our DFT code (96 atoms): 495 s on 16 vCPUs (Intel Xeon)."]}